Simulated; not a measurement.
{"formula": "Y3Pt2Si2", "space_group": "Cmcm", "property": "relaxed structure and formation energy", "method": {"name": "r²SCAN", "program": "dft", "known_error": "On alloys and other crystals with few anions or none in our tests, it missed measured formation enthalpies by 0.05 eV per atom and volumes by 1.5% on average. Its competing phases and elements may have used any of our builds. Put on one zero, their energies agreed within 0.13 meV per atom in nine of ten, but about one magnetic run in fifty ended in another state."}, "notes": ["A learned potential took the relaxation's first steps, and DFT finished it. No distortion of lower symmetry was looked for, except any that an order of spins or orbitals brings, so the crystal may be unstable against one.", "The values with spin–orbit coupling rest on a further run, with no atom moved. All the others leave it out.", "The hull is built from a list of measured and predicted phases of these elements, in the same method. Most of those were relaxed by a learned potential and then loosely by DFT, which in a few left the potential's cell as it was.", "In our tests the cohesive energies of 22 transition metals missed by 0.4 eV per atom on average, and a compound carries its elements' errors in proportion.", "The states at the Fermi level are averaged over about 0.1 eV.", "A label such as Y1 counts that element's sites, in the structure's order.", "The formation energy is relative to hcp Y (ferromagnetic in r²SCAN, unlike the real metal; the moments lower that metal by about 40 meV per Y atom), fcc Pt and diamond Si.", "Our list of phases has no other structure of this formula, so none was compared."], "structure": {"cell": {"a": 4.003, "b": 10.499, "c": 13.633}, "sites": [["Y", "4c", 0, 0.0052, 0.25], ["Y", "8f", 0, 0.2865, 0.603], ["Pt", "4a", 0, 0, 0], ["Pt", "4c", 0, 0.2933, 0.25], ["Si", "8f", 0, 0.4293, 0.09]], "relaxed_in": "r²SCAN", "before_relaxation": {"source": "a guess, made by putting other elements into another crystal's structure, and relaxing or resizing it with learned potentials", "space_group": "Cmcm", "cell": {"a": 3.972, "b": 10.554, "c": 13.7}, "sites": [["Y", "4c", 0, 0.0026, 0.25], ["Y", "8f", 0, 0.2893, 0.6015], ["Pt", "4a", 0, 0, 0], ["Pt", "4c", 0, 0.2876, 0.25], ["Si", "8f", 0, 0.4274, 0.0917]]}}, "values": {"formation_energy_eV_per_atom": -1.19, "energy_above_hull_meV_per_atom": 7, "cohesive_energy_eV_per_atom": 5.91, "band_gap_eV": 0.0, "states_at_fermi_level_per_eV_per_atom": 0.57, "unenhanced_sommerfeld_coefficient_mJ_per_K2_per_mol_of_atoms": 1.33, "density_g_per_cm3": 8.27, "volume_Å3_per_atom": 20.46, "magnetic_order": "none", "formation_energy_with_spin_orbit_eV_per_atom": -1.185, "band_gap_with_spin_orbit_eV": 0.0, "states_at_fermi_level_with_spin_orbit_per_eV_per_atom": 0.57, "dimensions_of_bonding": 3, "is_polar": false, "nearest_neighbours_Å": {"Pt–Si": 2.46, "Y–Pt": 2.95}, "neighbours": {"Y1": "5 Pt (2 at 2.99, 1 at 3.02 and 2 at 3.41 Å), 4 Si at 3.07 Å and 6 Y (4 at 3.58 and 2 at 3.66 Å)", "Y2": "5 Pt (2 at 2.95 and 3 at 3.32 Å), 4 Si (1 at 2.99 and 3 at 3.03 Å) and 5 Y (2 at 3.53, 2 at 3.58 and 1 at 3.66 Å)", "Pt1": "4 Si at 2.46 Å and 8 Y (6 at 3.32 and 2 at 3.41 Å)", "Pt2": "2 Si at 2.61 Å (114° apart) and 7 Y (4 at 2.95, 2 at 2.99 and 1 at 3.02 Å)", "Si": "3 Pt (2 at 2.46 and 1 at 2.61 Å), 1 Si at 2.87 Å and 6 Y (1 at 2.99, 3 at 3.03 and 2 at 3.07 Å)"}, "lowest_mixture_of_other_formulas": [{"formula": "YPtSi", "space_group": "Pmmn", "share_of_atoms": 0.429, "formation_energy_eV_per_atom": -1.292, "structure_is_by_analogy": true}, {"formula": "YPt", "space_group": "Pnma", "share_of_atoms": 0.286, "formation_energy_eV_per_atom": -1.351, "structure_is_from": "the Materials Project"}, {"formula": "YSi", "space_group": "Cmcm", "share_of_atoms": 0.286, "formation_energy_eV_per_atom": -0.9, "structure_is_from": "the Materials Project"}], "energy_above_that_mixture_meV_per_atom": 7}, "notes_on_the_results": {"notes": ["The relaxed crystal is itself among the listed phases, one built by analogy with a form of Sm₃Ir₂Si₂.", "No lower state came from starting with parallel or opposed spins."]}, "run_times": {"relaxation_and_ground_state": ["The learned potential PET-MAD, first guess at the structure, which DFT may not use (14 atoms): 12 s on 4 vCPUs (AMD EPYC).", "r²SCAN single point, 2 runs (14 atoms): 17 s (180 k-points, light settings) and 29 s (40 k-points, spin-polarised) on 4 vCPUs (AMD EPYC).", "r²SCAN single point, 9 runs: from 12 s (14 atoms, 180 k-points, spin-polarised, light settings) to 1.8 min (28 atoms, 90 k-points, spin-polarised, light settings) on 16 vCPUs (AMD EPYC), summing to 5.7 min.", "r²SCAN relaxation (14 atoms, 180 k-points, 6 steps): 16 s on 16 vCPUs (AMD EPYC).", "r²SCAN single point with band energies (14 atoms, 160 k-points, bands at 169 k-points): 17 s on 16 vCPUs (AMD EPYC).", "r²SCAN single point with density of states (14 atoms, 96 k-points, 768-point k-mesh for the density of states): 16 s on 16 vCPUs (AMD EPYC).", "r²SCAN+SOC single point with density of states (14 atoms, 96 k-points, 768-point k-mesh for the density of states): 44 s on 16 vCPUs (AMD EPYC).", "Together these used 2.0 vCPU-hours."]}}